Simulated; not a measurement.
{"formula": "NiFeTa4O12", "space_group": "Cmmm", "property": "Bader charges", "method": {"name": "r²SCAN+U (U = 2.4 eV on Ni and 2.5 eV on Fe), with Bader's analysis of the density", "program": "our DFT code", "known_error": "In our tests on over 100 crystals, our DFT code's and VASP's mean charges of an element differed by 0.01 e in the median, and by about 0.3 e at most, in perchlorates, where our DFT code's match a calculation with all the electrons."}, "notes": ["A Bader charge is not an oxidation state: in a salt it's usually smaller, and in an alloy it also counts how the atoms share the space.", "Our own script averages the atoms' charges, and gives any maximum of the density on a bond between two like atoms of a non-metal or metalloid to those atoms.", "The values leave out spin–orbit coupling.", "The remaining notes are on the crystal's structure and ground state.", "In our tests on oxides, the gap in r²SCAN with a U missed measured ones by 0.5 eV on average, and was about as often too wide as too narrow.", "r²SCAN+U can choose the wrong magnetic order, or give one to a crystal that really has none."], "structure": {"cell": {"a": 6.704, "b": 6.733, "c": 9.158}, "sites": [["Ni", "2a", 0, 0, 0], ["Fe", "2c", 0.5, 0, 0.5], ["Ta", "4k", 0, 0, 0.3296], ["Ta", "4l", 0, 0.5, 0.1676], ["O", "4h", 0.189, 0, 0.5], ["O", "4i", 0, 0.3107, 0], ["O", "8n", 0, 0.2935, 0.32], ["O", "8o", 0.2033, 0, 0.1745]], "relaxed_in": "r²SCAN+U (U = 2.4 eV on Ni and 2.5 eV on Fe)", "starting_structure": "a guess, made by putting other elements into another crystal's structure, and relaxing or resizing it with learned potentials"}, "values": {"mean_charges_e": {"Ni": 1.4, "Fe": 1.54, "Ta": 3.06, "O": -1.27}, "mean_basin_volumes_Å3": {"Ni": 9.1, "Fe": 9.4, "Ta": 8.9, "O": 12.7}}, "ground_state": {"method": "r²SCAN+U", "program": "our DFT code", "energy_above_hull_meV_per_atom": 1, "magnetic_order": "antiferromagnetic"}, "run_times": {"this_property": ["Our DFT code, r²SCAN+U single point with Bader charges (36 atoms, 96 k-points, spin-polarised): 91 s on 16 vCPUs (AMD EPYC)."]}}